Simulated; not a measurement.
{"formula": "C15H19N", "space_group": "P-1", "property": "Bader charges", "method": {"name": "r²SCAN+rVV10, with Bader's analysis of the density", "program": "our DFT code", "known_error": "In our tests on over 100 crystals, our DFT code's and VASP's mean charges of an element differed by 0.01 e in the median, and by about 0.3 e at most, in perchlorates, where our DFT code's match a calculation with all the electrons."}, "notes": ["Sites are numbered by element in the order of the structure's list, and are given only where an element's atoms differ by 0.05 e or more.", "A Bader charge is not an oxidation state: in a salt it's usually smaller, and in an alloy it also counts how the atoms share the space.", "Our own script averages the atoms' charges, and gives any maximum of the density on a bond between two like atoms of a non-metal or metalloid to those atoms.", "The remaining notes are on the crystal's structure and ground state.", "In a crystal of molecules, the gap in r²SCAN+rVV10 was typically 35 to 45% narrower than by G₀W₀ in our tests."], "structure": {"cell": {"a": 5.693, "b": 10.206, "c": 10.755, "alpha": 68.99, "beta": 87.6, "gamma": 79.82}, "sites": [["C", "2i", 0.0226, 0.1416, 0.3414], ["C", "2i", 0.0271, 0.8124, 0.9298], ["C", "2i", 0.0582, 0.7873, 0.0753], ["C", "2i", 0.1638, 0.2273, 0.1167], ["C", "2i", 0.1675, 0.8995, 0.7042], ["C", "2i", 0.1883, 0.2044, 0.2516], ["C", "2i", 0.1924, 0.8763, 0.8387], ["C", "2i", 0.2726, 0.4231, 0.6125], ["C", "2i", 0.2923, 0.3179, 0.543], ["C", "2i", 0.3382, 0.5641, 0.1287], ["C", "2i", 0.3429, 0.6961, 0.263], ["C", "2i", 0.3817, 0.8292, 0.2853], ["C", "2i", 0.4303, 0.5036, 0.7882], ["C", "2i", 0.4369, 0.4171, 0.6997], ["C", "2i", 0.4686, 0.7844, 0.4296], ["H", "2i", 0.0405, 0.1248, 0.4462], ["H", "2i", 0.0341, 0.8898, 0.0897], ["H", "2i", 0.0811, 0.2703, 0.8671], ["H", "2i", 0.1117, 0.5034, 0.5937], ["H", "2i", 0.1448, 0.2573, 0.5752], ["H", "2i", 0.1901, 0.5091, 0.1785], ["H", "2i", 0.1934, 0.6544, 0.326], ["H", "2i", 0.2184, 0.9086, 0.2662], ["H", "2i", 0.2635, 0.3742, 0.4353], ["H", "2i", 0.295, 0.2753, 0.0468], ["H", "2i", 0.2976, 0.9492, 0.6349], ["H", "2i", 0.2733, 0.4923, 0.8512], ["H", "2i", 0.3376, 0.2359, 0.2863], ["H", "2i", 0.3422, 0.9062, 0.8749], ["H", "2i", 0.3476, 0.562, 0.0279], ["H", "2i", 0.3346, 0.7316, 0.4955], ["H", "2i", 0.4196, 0.6176, 0.733], ["H", "2i", 0.4826, 0.8781, 0.4539], ["H", "2i", 0.4834, 0.1235, 0.7839], ["N", "2i", 0.2963, 0.7111, 0.1252]], "relaxed_in": "r²SCAN+rVV10", "starting_structure": "a measured one from the Crystallography Open Database"}, "values": {"mean_charges_e": {"C": 0.05, "H": 0.02, "N": -1.06}, "charges_of_unlike_sites_e": {"C1": -0.05, "C2": -0.02, "C3": 0.36, "C4": -0.05, "C5": -0.06, "C6": -0.05, "C7": -0.05, "C8": -0.05, "C9": 0.02, "C10": 0.33, "C11": 0.35, "C12": 0.02, "C13": 0.0, "C14": -0.07, "C15": 0.03, "H1": 0.04, "H2": 0.03, "H3": 0.01, "H4": 0.02, "H5": 0.0, "H6": -0.01, "H7": -0.01, "H8": 0.02, "H9": 0.0, "H10": 0.06, "H11": 0.03, "H12": 0.02, "H13": 0.04, "H14": 0.06, "H15": 0.02, "H16": 0.0, "H17": 0.02, "H18": -0.02, "H19": 0.0}, "mean_basin_volumes_Å3": {"C": 9.6, "H": 6.7, "N": 11.5}}, "ground_state": {"method": "r²SCAN+rVV10", "program": "our DFT code", "energy_above_hull_meV_per_atom": 134, "magnetic_order": "none"}, "run_times": {"this_property": ["Our DFT code, r²SCAN+rVV10 single point with Bader charges (70 atoms, 72 k-points): 19 s on 16 vCPUs (AMD EPYC)."]}}